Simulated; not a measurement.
{"formula": "Ca2(SO3)(SO4)", "space_group": "P-1", "property": "relaxed structure and formation energy", "method": {"name": "r²SCAN", "program": "dft", "known_error": "On oxides and halides in our tests, it missed measured formation enthalpies by 0.07 eV per atom and volumes by 1% on average. Its competing phases and elements may have used any of our builds. Put on one zero, their energies agreed within 0.13 meV per atom in nine of ten, but about one magnetic run in fifty ended in another state."}, "notes": ["The hull is built from a list of measured and predicted phases of these elements, in the same method. Most of those were relaxed by a learned potential and then loosely by DFT, which in a few left the potential's cell as it was.", "A label such as Ca1 counts that element's sites, in the structure's order.", "The formation energy is relative to fcc Ca, orthorhombic S₈ and O₂ molecules.", "The gap in r²SCAN is typically 20 to 30% too narrow, by our tests."], "values": {"formation_energy_eV_per_atom": -2.299, "energy_above_hull_meV_per_atom": 96, "cohesive_energy_eV_per_atom": 5.02, "band_gap_eV": 5.21, "gap_is_direct": false, "least_direct_gap_eV": 5.28, "density_g_per_cm3": 2.96, "volume_Å3_per_atom": 13.05, "magnetic_order": "none", "dimensions_of_bonding": 3, "is_polar": false, "nearest_neighbours_Å": {"S–O": 1.47, "Ca–O": 2.32}, "neighbours": {"Ca1 and Ca2": "7 O at 2.32 to 2.65 Å [more O from 3.31 Å]", "S1": "3 O (1 at 1.53, 1 at 1.54 and 1 at 1.55 Å)", "S2": "4 O (1 at 1.47, 2 at 1.48 and 1 at 1.49 Å)", "O1, O2, O3, O4, O5 and O6": "1 S at 1.47 to 1.55 Å and 2 Ca at 2.32 to 2.63 Å", "O7": "1 S at 1.48 Å and 2 Ca at 2.61 and 2.65 Å"}, "shortest_distances_of_other_pairs_Å": {"Ca–Ca": 3.5}, "lowest_mixture_of_other_formulas": [{"formula": "CaSO4", "space_group": "Cmcm", "share_of_atoms": 0.955, "formation_energy_eV_per_atom": -2.392, "structure_is_from": "the Materials Project"}, {"formula": "CaS", "space_group": "Fm-3m", "share_of_atoms": 0.045, "formation_energy_eV_per_atom": -2.461, "structure_is_from": "the Materials Project"}], "energy_above_that_mixture_meV_per_atom": 96}, "structure": {"cell": {"a": 5.209, "b": 6.384, "c": 9.373, "alpha": 106.23, "beta": 96.15, "gamma": 102.79}, "sites": [["Ca", "2i", 0.16, 0.283, 0.4859], ["Ca", "2i", 0.1777, 0.2733, 0.9515], ["S", "2i", 0.3313, 0.773, 0.8159], ["S", "2i", 0.3492, 0.7367, 0.3063], ["O", "2i", 0.1266, 0.8808, 0.897], ["O", "2i", 0.1614, 0.6211, 0.6618], ["O", "2i", 0.181, 0.6123, 0.1568], ["O", "2i", 0.2103, 0.9045, 0.3854], ["O", "2i", 0.3786, 0.5841, 0.3972], ["O", "2i", 0.3948, 0.6117, 0.8994], ["O", "2i", 0.3761, 0.1563, 0.7067]], "relaxed_in": "r²SCAN", "before_relaxation": {"source": "a calculated one from the Alexandria database", "space_group": "P-1", "cell": {"a": 5.375, "b": 6.401, "c": 9.455, "alpha": 105.47, "beta": 97.4, "gamma": 100.15}, "sites": [["Ca", "2i", 0.1749, 0.2886, 0.4943], ["Ca", "2i", 0.1881, 0.2776, 0.9592], ["S", "2i", 0.3172, 0.7706, 0.8141], ["S", "2i", 0.3314, 0.734, 0.306], ["O", "2i", 0.1207, 0.8836, 0.8967], ["O", "2i", 0.1499, 0.6233, 0.6617], ["O", "2i", 0.1693, 0.612, 0.1571], ["O", "2i", 0.1876, 0.8988, 0.384], ["O", "2i", 0.3724, 0.5802, 0.3971], ["O", "2i", 0.3885, 0.6076, 0.8984], ["O", "2i", 0.408, 0.1589, 0.7069]]}}, "notes_on_the_results": {"notes": ["DFT reaches this structure both by itself and after a learned potential has taken the relaxation's first steps. No distortion of lower symmetry was looked for, except any that an order of spins or orbitals brings, so the crystal may be unstable against one.", "Through its 7 O, Ca1 shares edges with 3 Ca and 1 S, and corners with 1 Ca and 5 S. Through its 7 O, Ca2 shares edges with 3 Ca, and corners with 1 Ca and 7 S. Through its 3 O, S1 shares corners with 6 Ca. Through its 4 O, S2 shares an edge with 1 Ca, and corners with 6 Ca.", "Another structure of this formula, one from the Materials Project in space group Pbcn, lies 276 meV per atom above the crystal.", "No moments survive from a start with parallel spins.", "The band gap is indirect, from the zone-boundary point k = (0.5, 0, 0) to a point near k = (0.38, −0.36, 0.31). The least direct gap lies at the zone-boundary point k = (0.5, 0, 0). Here k is in the reciprocal axes of the conventional cell."]}, "run_times": {"relaxation_and_ground_state": ["The learned potential PET-MAD, first guess at the structure, which DFT may not use (22 atoms): 24 s on 4 vCPUs (AMD EPYC).", "r²SCAN single point, 3 runs (22 atoms): from 8 s (40 k-points, spin-polarised) to 12 s (140 k-points) on 16 vCPUs (AMD EPYC), summing to 28 s.", "r²SCAN relaxation, 2 runs (22 atoms, 8 steps): 10 s (24 k-points) and 13 s (40 k-points) on 16 vCPUs (AMD EPYC).", "r²SCAN single point with band energies, 3 runs (22 atoms, 40 k-points): from 7 s (bands at 15 k-points) to 17 s (bands at 130 k-points) on 16 vCPUs (AMD EPYC), summing to 33 s.", "Together these used 24 vCPU-minutes."]}}